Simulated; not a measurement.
{"formula": "Ba3TeSe2", "space_group": "Immm", "property": "spin–orbit splittings at the band edges", "method": {"name": "r²SCAN with spin–orbit coupling", "program": "dft", "known_error": "In our tests on 11 semiconductors with no atom heavier than tellurium, r²SCAN's split-off energies were typically 5% under the measured ones (in Carrier and Wei, arXiv:cond-mat/0403409), while its gaps are usually too narrow, and its spin splittings have had only one test against measurement (Sakano et al., arXiv:1205.3005)."}, "notes": ["The bands, and so the gap, were made self-consistent with spin–orbit coupling, with no atom moved.", "The crystal has an inversion, which with time reversal keeps every level twofold, so no band's spins are split.", "Coordinates of k are in the reciprocal axes of the conventional cell.", "The remaining notes are on the crystal's structure and ground state.", "The gap in r²SCAN+rVV10 is typically 20 to 30% too narrow, by our tests.", "With spin–orbit coupling a gap in r²SCAN+rVV10 is usually too narrow, so it needn't be nearer the real one than the gap without."], "caution": "The crystal's structure or ground state is in some doubt; see the notes after the results.", "structure": {"cell": {"a": 4.757, "b": 6.769, "c": 14.317}, "sites": [["Ba", "2a", 0, 0, 0], ["Ba", "4i", 0, 0, 0.3236], ["Te", "2d", 0.5, 0, 0.5], ["Se", "4j", 0.5, 0, 0.1652]], "relaxed_in": "r²SCAN+rVV10", "starting_structure": "a calculated one from the Alexandria database"}, "values": {"r²SCAN_gap_without_the_coupling_eV": 2.1, "r²SCAN_gap_with_the_coupling_eV": 1.92, "valence_top_at": "Γ", "conduction_bottom_at": "zone-boundary point k = (0.5, 0, 0.5)", "valence_split_off_energy_eV": 0.6, "valence_spin_splitting_meV": 0, "valence_spin_splitting_coefficient_α_eV_Å": 0, "conduction_spin_splitting_meV": 0, "conduction_spin_splitting_coefficient_α_eV_Å": 0}, "ground_state": {"method": "r²SCAN+rVV10", "program": "dft", "energy_above_hull_meV_per_atom": 18, "magnetic_order": "none"}, "notes_on_the_results": {"notes": ["Without the coupling, the valence edge at Γ has three levels within 111 meV. With it, the second pair of levels there lies 80 meV lower than the first, and the third 649 meV lower. That fits one threefold level which the crystal field has split, with a split-off energy of 604 meV, though the levels' orbitals weren't examined.", "Without the coupling, the conduction edge isn't a threefold level that lies clear of the other bands, so it gets no split-off energy.", "The remaining notes are on the crystal's structure and ground state.", "Another structure of this formula, one from OQMD in space group P-3m1, lies 7 meV per atom below the crystal."]}, "run_times": {"this_property": ["r²SCAN single point, 2 runs (6 atoms): 6 s (48 k-points) and 9 s (160 k-points) on 4 vCPUs (AMD EPYC).", "r²SCAN single point with band energies, 2 runs (6 atoms, 48 k-points): 9 s (bands at 20 k-points) and 14 s (bands at 62 k-points) on 4 vCPUs (AMD EPYC).", "r²SCAN+SOC single point with band energies (6 atoms, 48 k-points, with a search for the band edges over many further k-points): 13 s on 16 vCPUs (AMD EPYC).", "Together these used 6.0 vCPU-minutes."]}}